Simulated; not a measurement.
{"formula": "CsCrW2O8", "space_group": "P-3m1", "property": "magnetic ground state among collinear orders", "method": {"name": "r²SCAN+U (U = 1 eV on Cr and 3 eV on W)", "program": "dft", "known_error": "On oxides and halides with a U in our tests, it told rightly whether a magnet has a net moment or is an antiferromagnet in 158 of 184, missed measured ordered moments by 0.3 μB on average, and gave an order to 10 of 11 that really have none. Its competing phases and elements may have used any of our builds. Put on one zero, their energies agreed within 0.13 meV per atom in nine of ten, but about one magnetic run in fifty ended in another state."}, "notes": ["The moments are spins alone, and a site's is that within a sphere whose radius is about 0.4 of its atom's shortest bond.", "The values with spin–orbit coupling rest on a further run, with no atom moved and the spins started along c. All the others leave it out.", "In our tests on oxides, the gap in r²SCAN with a U missed measured ones by 0.5 eV on average, and was about as often too wide as too narrow.", "The nearest spins form triangles, whose three spins can't all be opposed. So a non-collinear order, which this search leaves out, may be lower."], "caution": "Some of these results are doubtful; see the notes after them.", "values": {"magnetic_order": "antiferromagnetic", "kind_of_order_is_decided_in_this_method": true, "net_moment_μB_per_formula_unit": 0.0, "site_moments_μB": {"Cr": [2.39, -2.39]}, "with_spin_orbit": {"sizes_of_spin_moments_μB": {"Cr": 2.38}}, "without_it_on_the_same_k_points": {"sizes_of_spin_moments_μB": {"Cr": 2.39}}, "list_of_orders": [{"order": "the ground state's order (spins opposed in 2/3 of the Cr–Cr pairs at 5.70 Å and all at 8.04 Å)", "energy_meV_per_magnetic_atom": -2.0}, {"order": "spins opposed in 2/3 of the Cr–Cr pairs at 5.70 Å and none at 8.04 Å", "energy_meV_per_magnetic_atom": -2.0}, {"order": "spins opposed in none of the Cr–Cr pairs at 5.70 Å and all at 8.04 Å", "energy_meV_per_magnetic_atom": 0.0}, {"order": "parallel spins", "energy_meV_per_magnetic_atom": 0}]}, "structure": {"cell": {"a": 5.703, "c": 8.042}, "sites": [["Cs", "1a", 0, 0, 0], ["Cr", "1b", 0, 0, 0.5], ["W", "2d", "1/3", "2/3", 0.2899], ["O", "2d", "1/3", "2/3", 0.0734], ["O", "6i", 0.161, 0.839, 0.3574]], "relaxed_in": "r²SCAN+U (U = 1 eV on Cr and 3 eV on W)", "starting_structure": "a calculated one from the Open Quantum Materials Database"}, "ground_state": {"method": "r²SCAN+U", "program": "dft", "energy_above_hull_meV_per_atom": 46}, "notes_on_the_results": {"notes": ["By their coarse meshes of k-points, the list's energies can be several meV off.", "Spins are opposed in 2/3 of the Cr–Cr pairs at 5.70 Å and in all at 8.04 Å. The spins form alternating (011) layers, 4.2 Å apart.", "This is the lowest state found from five collinear starts. The list's distances and energies, per Cr, are from rougher runs with fewer k-points, on the structure relaxed from parallel spins. With the full k-points, and relaxed only where that promised a gain, this state lies 2.0 meV per Cr below parallel spins. Relaxing this order promised next to no gain, so its structure is the one to which the parallel start relaxed. The list leaves out the state without moments, which lies at +3216."]}}